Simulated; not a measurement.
{"formula": "Mn2IrPt5", "space_group": "Pbam", "property": "relaxed structure and formation energy", "method": {"name": "r²SCAN", "program": "our DFT code", "known_error": "On magnetic metals in our tests, it missed measured formation enthalpies by 0.08 eV per atom and volumes by 2% on average. Its competing phases and elements may have used any of our builds. Put on one zero, their energies agreed within 0.13 meV per atom in nine of ten, but about one magnetic run in fifty ended in another state."}, "notes": ["A learned potential took the relaxation's first steps, and DFT finished it. No distortion of lower symmetry was looked for, except any that an order of spins or orbitals brings, so the crystal may be unstable against one.", "The values with spin–orbit coupling rest on a further run, with no atom moved and the spins started along c. All the others leave it out. In our tests on six compounds, our DFT code and VASP differed by 0.01 eV per atom on average in the coupling's effect on the formation energy.", "The hull is built from a list of measured and predicted phases of these elements, in the same method. Most of those were relaxed by a learned potential and then loosely by DFT, which in a few left the potential's cell as it was.", "In our tests the cohesive energies of 22 transition metals missed by 0.4 eV per atom on average, and a compound carries its elements' errors in proportion.", "The states at the Fermi level are averaged over about 0.1 eV.", "A label such as Pt1 counts that element's sites, in the structure's order.", "The formation energy is relative to antiferromagnetic δ-Mn (lower in r²SCAN than its usual form), fcc Ir and fcc Pt.", "Our list of phases has no other structure of this formula, so none was compared.", "A non-collinear magnetic order, of which none was calculated, may be lower.", "r²SCAN can give a metal moments that are too large, or that the real one lacks, and can choose the wrong order."], "caution": "Some of these results are doubtful; see the notes after them.", "structure": {"cell": {"a": 5.515, "b": 11.017, "c": 3.889}, "sites": [["Mn", "4g", 0.2494, 0.1247, 0], ["Ir", "2b", 0, 0, 0.5], ["Pt", "2d", 0, 0.5, 0.5], ["Pt", "4g", 0.2481, 0.8776, 0], ["Pt", "4h", -0.0018, 0.7527, 0.5]], "relaxed_in": "r²SCAN", "before_relaxation": {"source": "a calculated one from the Alexandria database", "space_group": "Pbam", "cell": {"a": 5.562, "b": 11.124, "c": 3.87}, "sites": [["Mn", "4g", 0.246, 0.1238, 0], ["Ir", "2b", 0, 0, 0.5], ["Pt", "2d", 0, 0.5, 0.5], ["Pt", "4g", 0.2493, 0.8773, 0], ["Pt", "4h", 0.0008, 0.752, 0.5]]}}, "values": {"formation_energy_eV_per_atom": -0.441, "energy_above_hull_meV_per_atom": 41, "cohesive_energy_eV_per_atom": 5.69, "band_gap_eV": 0.0, "states_at_fermi_level_per_eV_per_atom": 0.65, "unenhanced_sommerfeld_coefficient_mJ_per_K2_per_mol_of_atoms": 1.52, "density_g_per_cm3": 17.96, "volume_Å3_per_atom": 14.77, "magnetic_order": "ferromagnetic", "kind_of_order_is_decided_in_this_method": false, "net_moment_μB_per_formula_unit": 8.52, "formation_energy_with_spin_orbit_eV_per_atom": -0.424, "band_gap_with_spin_orbit_eV": 0.0, "states_at_fermi_level_with_spin_orbit_per_eV_per_atom": 0.67, "dimensions_of_bonding": 3, "is_polar": false, "nearest_neighbours_Å": {"Ir–Pt": 2.72, "Mn–Pt": 2.72, "Pt–Pt": 2.74}, "neighbours": {"Mn": "10 Pt at 2.72 to 2.79 Å and 2 Ir at 2.75 Å [cuboctahedron]", "Ir": "8 Pt (2 at 2.72, 4 at 2.73 and 2 at 2.76 Å) and 4 Mn at 2.75 Å [cuboctahedron]", "Pt1": "6 Pt (4 at 2.74 and 2 at 2.78 Å), 4 Mn at 2.75 Å and 2 Ir at 2.76 Å [cuboctahedron]", "Pt2": "4 Mn at 2.72 to 2.79 Å, 2 Ir at 2.73 Å and 6 Pt (2 at 2.74, 2 at 2.75 and 2 at 2.78 Å) [cuboctahedron]", "Pt3": "1 Ir at 2.72 Å, 4 Mn (2 at 2.73 and 2 at 2.78 Å) and 7 Pt (2 at 2.75, 2 at 2.76 and 3 at 2.78 Å) [cuboctahedron]"}, "shortest_distances_of_other_pairs_Å": {"Mn–Mn": 3.89, "Ir–Ir": 3.89}, "lowest_mixture_of_other_formulas": [{"formula": "MnPt3", "space_group": "Pm-3m", "share_of_atoms": 0.625, "formation_energy_eV_per_atom": -0.515, "structure_is_from": "the Materials Project"}, {"formula": "Mn3Pt5", "space_group": "Cmmm", "share_of_atoms": 0.25, "formation_energy_eV_per_atom": -0.642, "structure_is_by_analogy": true}, {"formula": "Ir", "share_of_atoms": 0.125}], "energy_above_that_mixture_meV_per_atom": 41}, "notes_on_the_results": {"notes": ["The magnetic order is undecided, since the lowest states are too close to rank with confidence."]}, "run_times": {"relaxation_and_ground_state": ["The learned potential PET-OMat, first guess at the structure, which DFT may not use (16 atoms): 11 s on 4 vCPUs (AMD EPYC).", "Our DFT code, r²SCAN single point (16 atoms, 40 k-points, spin-polarised): 14 s on 4 vCPUs (AMD EPYC).", "Our DFT code, r²SCAN single point, 18 runs (spin-polarised): from 14 s (32 atoms, 96 k-points, light settings) to 85 s (32 atoms, 216 k-points) on 16 vCPUs, summing to 13 min.", "Our DFT code, r²SCAN relaxation, 4 runs (spin-polarised): from 41 s (16 atoms, 180 k-points, 5 steps) to 87 s (16 atoms, 432 k-points, 5 steps) on 16 vCPUs, summing to 4.2 min.", "Our DFT code, r²SCAN single point with band energies (16 atoms, 432 k-points, bands at 183 k-points, spin-polarised): 88 s on 16 vCPUs (Intel Xeon).", "Our DFT code, r²SCAN single point with density of states (16 atoms, 108 k-points, 864-point k-mesh for the density of states, spin-polarised): 49 s on 16 vCPUs (Intel Xeon).", "Our DFT code, r²SCAN+SOC single point with density of states (16 atoms, 108 k-points, 864-point k-mesh for the density of states): 2.1 min on 16 vCPUs (Intel Xeon).", "Together these used 5.7 vCPU-hours."]}}